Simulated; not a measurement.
{"formula": "MgCdSn2As4", "space_group": "I-4", "property": "effective masses", "method": {"name": "r²SCAN+rVV10 without spin–orbit coupling or phonons, as the bare bands' conductivity masses, averaged over each edge's carriers at 300 K", "program": "The DFT code and BoltzTraP2 26.3.1", "known_error": "In our tests against HSE06 with spin–orbit coupling, r²SCAN's mean masses were 8% off for the electrons of 12 semiconductors and 13% off for the holes of nine, which were mostly too light."}, "notes": ["A carrier's mass is the harmonic mean over directions.", "The distance to the next band is the least at one k-point, among the states within 0.1 eV of the edge.", "Spin–orbit coupling on its heavy atoms can change the masses markedly."], "caution": "The crystal's structure or ground state is in some doubt; see the notes after the results.", "structure": {"cell": {"a": 6.095, "c": 11.903}, "sites": [["Mg", "2a", 0, 0, 0], ["Cd", "2c", 0, 0.5, 0.25], ["Sn", "2b", 0, 0, 0.5], ["Sn", "2d", 0, 0.5, 0.75], ["As", "8g", 0.2469, 0.252, 0.8765]], "relaxed_in": "r²SCAN+rVV10", "starting_structure": "a calculated one from the Open Quantum Materials Database"}, "values": {"electron_mass_mₑ": 0.059, "electron_masses_by_direction_mₑ": {"in the ab plane": 0.06, "along c": 0.058}, "electron_density_of_states_mass_mₑ": 0.053, "effective_density_of_conduction_states_at_300_K_per_cm3": 3.1e+17, "conduction_bottom_at": "Γ", "distance_to_the_next_conduction_band_eV": 1.09, "hole_mass_mₑ": 0.45, "hole_masses_by_direction_mₑ": {"in the ab plane": 0.47, "along c": 0.41}, "hole_density_of_states_mass_mₑ": 0.68, "effective_density_of_valence_states_at_300_K_per_cm3": 1.4e+19, "valence_top_at": "Γ", "distance_to_the_next_valence_band_eV": 0.0}, "ground_state": {"method": "r²SCAN+rVV10", "program": "dft", "energy_above_hull_meV_per_atom": 0, "magnetic_order": "none"}, "notes_on_the_results": {"notes": ["The remaining notes are on the crystal's structure and ground state.", "At its size, the gap in r²SCAN+rVV10 is typically 20 to 40% too narrow, by our tests, and can be under half the real one."]}, "run_times": {"this_property": ["r²SCAN+rVV10 single point with band energies (8 atoms, 5×5×5 k-mesh, bands at 39 k-points): 23 s on 4 vCPUs (AMD EPYC).", "r²SCAN+rVV10 single point with band energies, 5 runs (8 atoms, 5×5×5 k-mesh): from 19 s (bands at 262 k-points) to 48 s (bands at 320 k-points) on 16 vCPUs (AMD EPYC), summing to 2.5 min.", "BoltzTraP2, band interpolation and Boltzmann transport (8 atoms, 4 bands, 713 irreducible k-points): 25 s on 4 vCPUs (AMD EPYC).", "Together these used 43 vCPU-minutes."]}}